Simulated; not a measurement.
{"formula": "Nb6FePt", "space_group": "Pm-3", "property": "electric field gradients and quadrupole couplings", "method": {"name": "r²SCAN", "program": "dft", "known_error": "In our tests on 74 crystals, none a known magnet or with a U, 83 quadrupole couplings lay typically 10% from the measured ones, but small ones can be far off, and in four salts with nearly degenerate d orbitals Fe's Mössbauer splittings were mostly 1.6 to 3 times too large."}, "notes": ["The gradients are for atoms at rest. Vzz is the tensor's principal value of largest size. A coupling is the size of eQVzz/h, for the isotope's tabulated quadrupole moment Q (Stone, IAEA, INDC(NDS)-0833, 2021).", "Spin–orbit coupling is left out, which can move the gradients at and beside Pt. In our tests it moved some heavy elements' by next to nothing, and Bi's in Bi₂Se₃ by over half.", "The gradients are those of the magnetic state, whose order, uneven filling of the orbitals or slight distortion can give a site a gradient or an asymmetry that the structure's symmetry forbids. Where it makes a site's atoms differ, the largest is given. An NQR line leaves out the hyperfine field of that order, which would split it.", "The remaining notes are on the crystal's structure and ground state.", "r²SCAN puts the magnetic metals Cr, Fe and Co too low in energy beside many of their compounds, so one that has been made can seem unstable, most of all where that element is among its competing phases.", "r²SCAN can give a metal moments that are too large, or that the real one lacks, and can choose the wrong order."], "values": {"sites": {"Nb": {"Vzz_1e21_V_per_m2": 10.2, "asymmetry": 0.03, "Vzz_axis": "along ⟨100⟩ (towards a neighbouring Nb)", "isotope": "93Nb", "quadrupole_coupling_size_MHz": 79.1, "highest_NQR_line_MHz": 13.2}, "Fe": {"Vzz_1e21_V_per_m2": 0.0}, "Pt": {"Vzz_1e21_V_per_m2": 0.0}}}, "structure": {"cell": {"a": 5.143}, "sites": [["Nb", "6f", 0.2471, 0, 0.5], ["Fe", "1a", 0, 0, 0], ["Pt", "1b", 0.5, 0.5, 0.5]], "relaxed_in": "r²SCAN", "starting_structure": "a calculated one, made by putting other elements into a structure from the Materials Project or the Crystallography Open Database and relaxing it with the learned potential PET-OMat"}, "ground_state": {"method": "r²SCAN", "program": "dft", "energy_above_hull_meV_per_atom": 21, "magnetic_order": "antiferromagnetic"}, "notes_on_the_results": {"notes": ["Among the atoms of Nb, Vzz lies along 3 different directions.", "By Löwdin's projections, Nb's d orbitals hold 4.37 electrons, and dxy + dx²−y² − (dxz + dyz)/2 − dz² is −0.34, with z along the axis of Vzz. These counts move charge from anions to cations, so they compare only between sites with like neighbours, and to about 0.03 electron. A positive imbalance makes Vzz more positive, but uneven p orbitals, which aren't counted, often outweigh it."]}, "run_times": {"this_property": ["r²SCAN single point with electric field gradients, 2 runs (16 atoms, spin-polarised): 20 s (7×7×7 k-mesh) and 26 s (9×9×9 k-mesh) on 16 vCPUs (AMD EPYC).", "r²SCAN single point (16 atoms, 7×7×7 k-mesh, spin-polarised): 25 s on 16 vCPUs (AMD EPYC).", "Together these used 19 vCPU-minutes."]}}